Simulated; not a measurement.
{"formula": "CuAuZn4", "space_group": "C2/m", "property": "optical response and colour of a metal", "method": {"name": "r²SCAN", "program": "dft", "known_error": "In our tests on 21 metals, its reflectance near 633 nm missed the measured one by 4 percentage points in the median, but by 19 to 28 in copper, TiN and AuAl₂, and in an earlier test by 38 in VN."}, "notes": ["The spectrum is that of independent particles, without local fields or spin–orbit coupling. The free electrons' damping isn't calculated, but taken as 0.1 eV. The transitions between bands are smeared by 0.1 eV, and their lifetimes, which would smooth peaks and dips, are left out.", "A reflectance is a flat surface's at normal incidence, and the colour is that of its mirror reflection in daylight. They and ε are means over polarisations. The film is free-standing and has that mean ε, and the sunlight is AM1.5G. The sphere is far smaller than the wavelength, and a value for a range is a mean over photon energy.", "The lowest plasmon is taken as the first energy at which ε₁ rises through zero with an ε₂ under 2, or under 5 if that zero is sharp. The strongest peak of energy loss can lie far higher. Over 8 eV ε₁ often grazes zero, so the plasmon can be many eV wide, and another zero could have counted. Its energy hasn't been tested against measurement."], "values": {"unscreened_plasma_energy_of_free_electrons_eV": 8.54, "least_unscreened_plasma_energy_over_polarisations_eV": 8.03, "polarisation_of_plasmon_and_onset": "in the direction in which the crystal conducts best", "lowest_plasmon_eV": 11.73, "interband_onset_eV": null, "reflectance_percent": {"450 nm": 70, "550 nm": 76, "633 nm": 77, "650 nm": 77}, "permittivity_at_633_nm": {"ε1": -22, "ε2": 20}, "interband_ε2": {"0.5 eV": 55, "0.75 eV": 35, "1 eV": 29, "1.25 eV": 26, "1.5 eV": 25, "2 eV": 18, "3 eV": 9.3, "5 eV": 4.4}, "plasmonic_quality_−ε1/ε2_at_633_nm": 1.1, "colour_CIELAB": {"L*": 90, "a*": 0, "b*": 4, "C*": 4}, "sunlight_absorbed_by_an_opaque_piece_percent": 21, "daylight_through_a_10_nm_film_percent": 21, "width_of_hyperbolic_range_eV": 0.0, "absorption_of_a_small_sphere_in_water_um2_per_um3": {"400 to 700 nm": 13, "700 to 1350 nm": 2.4}, "mean_interband_ε2_from_800_to_2500_nm": 32}, "structure": {"cell": {"a": 4.635, "b": 8.229, "c": 4.614, "beta": 106.76}, "sites": [["Cu", "2a", 0, 0, 0], ["Au", "2d", 0, 0.5, 0.5], ["Zn", "4g", 0, 0.3285, 0], ["Zn", "4h", 0, 0.1632, 0.5]], "relaxed_in": "r²SCAN", "starting_structure": "a calculated one from the Alexandria database"}, "ground_state": {"method": "r²SCAN", "program": "dft", "energy_above_hull_meV_per_atom": 52, "magnetic_order": "none"}, "notes_on_the_results": {"notes": ["The free electrons' plasma energy is 8.54 eV (9.0 at 15° from a, 8.5 at 31° from c and 8.0 along b). The plasmon is given for light polarised in the direction in which the crystal conducts best. With the transitions between bands, the lowest plasmon lies at 11.73 eV, where that polarisation's ε₁ rises through zero and ε₂, with the free electrons' part, is 1.5.", "For light polarised in the direction in which the crystal conducts best, the ε₂ of the transitions between bands is already over 1 at 0.3 eV, the lowest energy that is looked at, so no onset is given. A clear window, in which it stays under 1 just above the plasmon, is looked for only where the plasmon lies under 5 eV.", "At 633 nm, depending on the polarisation, the reflectance runs from 75 to 79%, a contrast of 4 points.", "The absorption of a small sphere of it in water has no strong, clear peak between 0.5 and 5 eV, but rises to 119 μm² per μm³ by 5 eV. The sphere's plasmon needs ε₁ near −3.5 and a small ε₂."]}, "run_times": {"this_property": ["r²SCAN single point with independent-particle optics (6 atoms, 768 k-points, 192-point k-mesh for the optics, 71 bands, k·p interpolation between the k-points): 59 s on 4 vCPUs (AMD EPYC)."]}}